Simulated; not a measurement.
{"formula": "Na3Mn3VSe8", "space_group": "R-3m", "property": "band gap", "method": {"name": "HSE06, without phonons or spin–orbit coupling", "program": "dft", "known_error": "In our tests HSE06 and r²SCAN disagreed on which magnets are half-metals, as on Co₂MnSi and Co₂FeSi, and we have no test of one spin's gap against measurement."}, "notes": ["HSE06 exaggerates a metal's splitting of the spins, and can make a half-metal of one that really has no such gap, or no moments.", "The calculation keeps the crystal's symmetry, so it could miss a gap that needs orbitals or charges to order, or atoms to pair.", "The remaining notes are on the crystal's structure and ground state.", "Without a U, r²SCAN can turn an insulating sulfide or selenide with moments into a metal, as r²SCAN did GaV₄S₈ in our tests, though most such metals had no gap in HSE06 either.", "r²SCAN can give a metal moments that are too large, or that the real one lacks, and can choose the wrong order."], "caution": "The crystal's structure or ground state is in some doubt; see the notes after the results.", "structure": {"cell": {"a": 7.452, "c": 20.842}, "sites": [["Na", "9d", 0.5, 0, 0.5], ["Mn", "9e", 0.5, 0, 0], ["V", "3a", 0, 0, 0], ["Se", "6c", 0, 0, 0.2638], ["Se", "18h", 0.1667, 0.8333, 0.0667]], "relaxed_in": "r²SCAN", "starting_structure": "a calculated one from the Alexandria database"}, "values": {"band_gap_eV": 0.0, "gap_of_one_spin_eV": 2.31}, "ground_state": {"method": "r²SCAN", "program": "dft", "energy_above_hull_meV_per_atom": 12, "band_gap_eV": 0.0, "magnetic_order": "ferromagnetic"}, "notes_on_the_results": {"notes": ["It is a half-metal in HSE06: the minority spin has a gap of 2.31 eV, with the Fermi level about 0.5 eV above the gap's lower edge.", "In r²SCAN it is a half-metal too.", "The remaining notes are on the crystal's structure and ground state.", "The V ions lie on a symmetry axis and, by a rough count from the net moment, may have their d level partly filled, and no run started from a Jahn–Teller distortion that alternates from ion to ion. So r²SCAN could have missed a gap that needs such a distortion, or an order of the orbitals or charges."]}, "run_times": {"this_property": ["HSE06 single point with band energies (15 atoms, 4×4×4 k-mesh, bands at 5 k-points, spin-polarised): 3.6 min on 16 vCPUs (Intel Xeon).", "HSE06 single point with band energies (15 atoms, 4×4×4 k-mesh, bands at 5 k-points, spin-polarised): 73 s on 32 vCPUs (Intel Xeon).", "PBEsol+U single point, 6 runs (15 atoms, 2×2×2 k-mesh, spin-polarised): 16 to 23 s each on 4 vCPUs (Intel Xeon), summing to 2.0 min.", "PBEsol+U search for the lowest filling of the orbitals (15 atoms, 2×2×2 k-mesh, spin-polarised, light settings): 99 s on 4 vCPUs (Intel Xeon).", "Together these used 1.9 vCPU-hours."]}}